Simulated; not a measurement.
{"formula": "CuPuBr6", "space_group": "C2/m", "property": "effective masses", "method": {"name": "r²SCAN+rVV10 without spin–orbit coupling or phonons, as the bare bands' conductivity masses, averaged over each edge's carriers at 300 K", "program": "The DFT code and BoltzTraP2 26.3.1", "known_error": "We have no test on magnets or on bands as narrow as its electrons', whose masses depend strongly on the functional, and whose real carriers often hop as small polarons."}, "notes": ["A carrier's mass is the harmonic mean over directions.", "The distance to the next band is the least at one k-point, among the states within 0.1 eV of the edge.", "A density-of-states mass is that of one band with both spins which would hold as many carriers.", "The moments are held in their order, which a real crystal may have lost at 300 K. Another order, even of nearly the same energy, can halve or double a heavy mass.", "In reality an actinide's 5f bands are much changed by spin–orbit coupling and by correlation, which are left out, so the figures for any edge that is made of them are only a rough guide.", "Coordinates of k are in the reciprocal axes of the conventional cell.", "The remaining notes are on the crystal's structure and ground state.", "r²SCAN binds monovalent Cu in halides too weakly against divalent Cu and the metal, by 0.3 to 0.5 eV for each Cu atom in our tests against measurement. So it makes the real CuCl, CuBr and CuI unstable, and halides with less Cu too stable.", "A partly filled 5f shell has several states in r²SCAN, and a calculation can end in one that is up to 0.1 eV per atom above the lowest, with another gap and another ranking of the magnetic orders.", "r²SCAN puts the filled 5f levels of plutonium too high and the empty ones too low, so the real gap may be much wider than r²SCAN's, as it was by 1.5 to 2 eV in our tests of three dioxides.", "With spin–orbit coupling a gap in r²SCAN+rVV10 is usually too narrow, so it needn't be nearer the real one than the gap without.", "r²SCAN+rVV10 can choose the wrong magnetic order, or give one to a crystal that really has none."], "caution": "Some of these results are doubtful; see the notes after them.", "values": {"electron_mass_mₑ": 4.1, "electron_masses_by_direction_mₑ": {"at 2° from [101]": 1.8, "along b": 7.3, "at 2° from [10−1]": 23}, "electron_mass_within_layers_mₑ": 3.3, "electron_density_of_states_mass_mₑ": 6.2, "effective_density_of_conduction_states_at_300_K_per_cm3": 3.8e+20, "conduction_bottom_at": "near k = (0, 0.58, 0.5)", "distance_to_the_next_conduction_band_of_its_spin_eV": 0.01, "distance_to_the_conduction_bottom_of_the_other_spin_eV": 1.52, "hole_mass_mₑ": 2.2, "hole_masses_by_direction_mₑ": {"at 6° from [10−1]": 0.92, "at 7° from [101]": 5.7, "along b": 8.9}, "hole_mass_within_layers_mₑ": 1.6, "hole_density_of_states_mass_mₑ": 5.4, "effective_density_of_valence_states_at_300_K_per_cm3": 3.2e+20, "valence_top_at": "near k = (0, 0.58, 0.5)", "distance_to_the_next_valence_band_of_its_spin_eV": 0.15, "distance_to_the_valence_top_of_the_other_spin_eV": 0.05}, "structure": {"cell": {"a": 6.832, "b": 11.173, "c": 6.823, "beta": 111.24}, "sites": [["Cu", "2a", 0, 0, 0], ["Pu", "2d", 0, 0.5, 0.5], ["Br", "4i", 0.2665, 0, 0.7431], ["Br", "8j", 0.2142, 0.1594, 0.2249]], "relaxed_in": "r²SCAN+rVV10", "starting_structure": "a calculated one from the Alexandria database"}, "ground_state": {"method": "r²SCAN+rVV10", "program": "dft", "energy_above_hull_meV_per_atom": 41, "magnetic_order": "ferrimagnetic"}, "notes_on_the_results": {"notes": ["HSE06 puts the conduction bottom near k = (0.47, 0, −0.53), so the electrons' masses may differ from these.", "HSE06 puts the valence top near k = (0.5, 0, −0.6), so the holes' masses may differ from these.", "The gap of these bands, 0.68 eV, is well under HSE06's, 1.76, so their edges may be other states than the real ones, or have other shapes.", "A check of the slopes at some points suggests that the interpolation makes the electrons about 7% too light.", "The remaining notes are on the crystal's structure and ground state.", "The ground state's moments on plutonium are the spins alone, without the orbital moments that spin–orbit coupling brings. The real moments on plutonium, and their order, may be quite different, or they may vanish."]}, "run_times": {"this_property": ["r²SCAN+rVV10 single point with band energies, 6 runs (8 atoms, 180 k-points, spin-polarised): from 41 s (bands at 67 k-points) to 1.7 min (bands at 320 k-points) on 16 vCPUs, summing to 7.0 min.", "BoltzTraP2, band interpolation and Boltzmann transport (8 atoms, 11 bands, 585 irreducible k-points): 7 s on 4 vCPUs (AMD EPYC).", "Together these used 1.9 vCPU-hours."]}}